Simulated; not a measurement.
{"material": "amorphous Hf₅₅Al₃₇Ti₈ oxide", "family": "amorphous high-κ oxides", "design": {"base": "Hf", "second": "Al", "second_percent": 37, "third": "Ti", "third_percent": 8, "fourth": null, "fourth_percent": 0, "nitrogen": 0}, "nominal_atomic_percent": {"Al": 13.14, "Hf": 19.54, "O": 64.48, "Ti": 2.84}, "method": "One cell of this glass, which learned potentials quenched from the melt and DFT then relaxed. One cell's values scatter about the glass's. Springs kept the hot anions from pairing. So fast a quench leaves more disorder than a real glass has, and the composition may really crystallise or unmix. VASP then calculated the cells in r²SCAN+rVV10 at one k-point, without spin. A cell counts as relaxed if no force is over 0.15 eV/Å. A learned potential proposes how the ions follow a strain or a field, and directions in which it slides are pinned. That can leave one cell's modulus a fifth too high. The moduli are Voigt's averages, an upper bound. Neighbours are counted within 1.32 times the cation's usual distance to its three nearest anions, and their means are over the cations. The mean bond length averages each kind of bond's median. The formation energy is from the elements' crystals and molecules, whose runs had their own cutoff and k-meshes, with no correction. The electrons' responses are plain r²SCAN's. The spectrum is of independent electrons on a finer mesh, with the empty bands raised by HSE06's shift. Tauc's line is fitted where α is 30,000 to 200,000 per cm, and no gap is given where it ends well below the cells' lowest transitions. The index is at 633 nm, from ε∞ in a finite field, with that spectrum's dispersion.", "check_against_measurements": {"summary": "Against measurements on dense films and bulk glasses of oxides and oxynitrides, this method's mean error, and its root-mean-square error in a change, were: density 1% low and 5% (45 cases); Young's modulus 18% low and 21% (29 cases); index 1% high and 3% (34 cases); dielectric constant κ 3% low and 37% (76 cases); Tauc gap 13% low and 23% (31 cases, and 1 with no value). Over amorphous materials of all sorts, they were 1% high and 2% for 50 bond lengths, and 1% high and 13% for 53 coordination numbers. No formation energy or thermal conductivity was compared.", "properties": {"density": {"bar": "met", "least_change_taken_as_resolved": "12%"}, "Young's modulus": {"bar": "missed, with an error in a change of 21% (23% among films), against a bar of 11% and 64% for predicting no change", "least_change_taken_as_resolved": "26%"}, "refractive index": {"bar": "missed, with an error in a change of 4.1% among films, against a bar of 3.5% and 19% for predicting no change", "least_change_taken_as_resolved": "7%"}, "dielectric constant κ": {"bar": "missed, with an error in a change of 37% (45% among films), against a bar of 15% and 90% for predicting no change", "least_change_taken_as_resolved": "57%"}, "Tauc gap": {"bar": "missed, with an error in a change of 23%, against a bar of 9% and 39% for predicting no change", "least_change_taken_as_resolved": "26%"}, "mean bond length": {"bar": "missed, with an error in a change of 2.7% among films, against a bar of 2% and 22% for predicting no change", "least_change_taken_as_resolved": "4%"}, "mean coordination number": {"bar": "missed, with an error in a change of 13% (15% among films), against a bar of 10% and 69% for predicting no change", "least_change_taken_as_resolved": "17%"}}}, "atoms_in_the_cell": {"Al": 14, "Hf": 20, "O": 65, "Ti": 2}, "density_g_per_cm3": 7.298, "youngs_modulus_gpa": 168.412, "mean_coordination": 5.778, "mean_bond_length_angstrom": 2.001, "formation_energy_ev_per_atom": -3.532, "static_dielectric_constant": 16.602, "refractive_index": 1.997, "tauc_gap_ev": 3.812, "bulk_modulus_gpa": 144.099, "shear_modulus_gpa": 64.515, "electronic_dielectric_constant": 3.879, "hse06_gap_between_levels_at_gamma_ev": 4.247, "failures": [], "structure_from_the_learned_potential": {"cubic_cell_side_angstrom": 10.547, "positions_angstrom": {"Al": [[0.01, 7.451, 1.915], [3.714, 3.871, 10.268], [8.877, 4.787, 7.544], [3.267, 2.568, 7.55], [8.71, 5.26, 2.157], [1.91, 5.672, 8.946], [9.709, 6.163, 9.762], [7.041, 4.573, 5.034], [8.513, 0.489, 5.765], [5.974, 4.152, 7.979], [10.294, 2.414, 6.32], [2.049, 2.675, 4.873], [0.761, 3.175, 8.828], [4.71, 2.208, 4.238]], "Hf": [[5.478, 0.609, 7.153], [1.32, 0.071, 7.109], [10.52, 5.342, 4.522], [0.496, 10.503, 3.399], [6.295, 10.227, 2.665], [2.687, 5.132, 2.497], [3.367, 1.761, 1.629], [10.518, 9.056, 9.603], [6.64, 3.537, 0.702], [7.096, 8.834, 9.875], [0.216, 2.812, 1.426], [3.749, 9.351, 4.864], [8.092, 2.365, 3.403], [3.642, 5.488, 5.644], [8.704, 1.537, 8.814], [3.614, 10.374, 9.64], [0.831, 7.428, 6.792], [8.814, 8.233, 4.364], [6.051, 7.428, 6.516], [5.756, 6.825, 2.793]], "O": [[8.841, 10.304, 9.632], [3.301, 3.37, 5.938], [5.895, 7.514, 8.613], [1.379, 2.208, 7.392], [5.103, 2.631, 7.634], [6.922, 5.314, 1.908], [0.159, 7.43, 4.959], [4.417, 0.837, 5.335], [1.453, 1.266, 2.039], [9.754, 1.483, 2.72], [7.384, 0.456, 4.208], [0.45, 4.784, 9.461], [5.428, 4.563, 9.649], [6.18, 3.146, 4.441], [8.531, 4.366, 4.014], [4.379, 5.387, 3.672], [5.382, 9.326, 6.264], [6.143, 7.457, 0.609], [1.993, 5.462, 4.468], [0.561, 3.493, 5.234], [3.347, 10.226, 1.091], [1.594, 10.282, 9.136], [1.029, 8.588, 0.746], [9.919, 0.832, 7.114], [1.446, 0.986, 5.067], [7.195, 8.341, 3.146], [0.0, 9.053, 7.558], [7.283, 2.674, 9.52], [9.686, 3.237, 7.794], [3.969, 6.807, 1.651], [9.361, 6.543, 3.226], [4.771, 8.812, 3.142], [8.341, 5.424, 9.013], [4.652, 3.581, 1.297], [2.322, 6.085, 7.234], [4.198, 7.414, 5.424], [3.634, 8.308, 10.057], [5.157, 5.443, 6.989], [9.959, 8.967, 2.655], [3.775, 1.819, 10.181], [7.463, 0.793, 7.198], [2.203, 8.995, 6.222], [3.378, 0.719, 7.687], [5.554, 10.188, 8.947], [9.706, 9.998, 4.934], [2.621, 3.717, 8.78], [3.143, 2.89, 3.498], [9.761, 6.154, 0.955], [3.209, 5.69, 10.121], [6.794, 9.991, 0.841], [6.599, 6.248, 4.739], [10.449, 2.147, 10.012], [8.886, 2.143, 5.295], [0.658, 7.098, 8.982], [7.375, 4.311, 6.768], [6.841, 1.92, 1.89], [8.877, 7.855, 9.841], [10.01, 5.689, 6.559], [0.531, 4.37, 2.702], [7.864, 8.166, 6.137], [2.214, 3.572, 0.977], [4.736, 1.012, 2.898], [8.754, 3.587, 1.496], [2.235, 9.338, 3.325], [1.639, 6.861, 2.305]], "Ti": [[4.756, 6.875, 10.084], [2.785, 8.42, 1.637]]}}, "structure_relaxed_by_dft": {"cubic_cell_side_angstrom": 10.497, "positions_angstrom": {"Al": [[0.033, 7.42, 1.907], [3.666, 3.847, 10.214], [8.857, 4.772, 7.492], [3.266, 2.543, 7.509], [8.704, 5.203, 2.156], [1.885, 5.661, 8.913], [9.646, 6.152, 9.718], [7.017, 4.539, 5.013], [8.451, 0.473, 5.733], [6.064, 4.049, 8.017], [10.259, 2.379, 6.27], [2.001, 2.687, 4.819], [0.756, 3.162, 8.771], [4.624, 2.247, 4.288]], "Hf": [[5.429, 0.581, 7.099], [1.314, 0.069, 7.087], [0.02, 5.341, 4.477], [0.468, 10.447, 3.364], [6.213, 10.197, 2.656], [2.755, 5.056, 2.462], [3.347, 1.744, 1.622], [10.452, 9.047, 9.59], [6.582, 3.561, 0.693], [7.047, 8.804, 9.821], [0.197, 2.778, 1.397], [3.726, 9.282, 4.834], [8.023, 2.343, 3.375], [3.665, 5.444, 5.641], [8.64, 1.557, 8.737], [3.596, 10.308, 9.617], [0.826, 7.407, 6.769], [8.767, 8.182, 4.358], [6.055, 7.379, 6.504], [5.766, 6.788, 2.793]], "O": [[8.765, 10.287, 9.598], [3.335, 3.291, 5.854], [5.845, 7.471, 8.589], [1.388, 2.186, 7.35], [5.084, 2.603, 7.6], [6.906, 5.279, 1.901], [0.202, 7.418, 4.912], [4.319, 0.806, 5.316], [1.437, 1.249, 2.033], [9.665, 1.445, 2.661], [7.323, 0.458, 4.189], [0.419, 4.767, 9.394], [5.367, 4.59, 9.623], [6.145, 3.116, 4.426], [8.495, 4.328, 3.963], [4.428, 5.33, 3.686], [5.396, 9.271, 6.185], [6.14, 7.402, 0.616], [2.039, 5.409, 4.428], [0.559, 3.527, 5.252], [3.356, 10.196, 1.11], [1.587, 10.24, 9.116], [1.035, 8.582, 0.772], [9.854, 0.825, 7.107], [1.356, 1.021, 5.038], [7.124, 8.335, 3.171], [10.491, 9.023, 7.542], [7.202, 2.812, 9.334], [9.657, 3.224, 7.738], [3.999, 6.712, 1.654], [9.311, 6.512, 3.217], [4.689, 8.747, 3.059], [8.276, 5.418, 8.949], [4.584, 3.639, 1.323], [2.326, 6.064, 7.208], [4.213, 7.359, 5.395], [3.62, 8.253, 10.08], [5.201, 5.365, 6.958], [9.868, 8.917, 2.631], [3.803, 1.828, 10.132], [7.409, 0.813, 7.157], [2.209, 8.956, 6.203], [3.363, 0.702, 7.671], [5.521, 10.114, 8.889], [9.652, 9.942, 4.917], [2.606, 3.708, 8.716], [3.08, 2.921, 3.443], [9.727, 6.123, 0.956], [3.15, 5.661, 10.118], [6.7, 9.945, 0.831], [6.647, 6.237, 4.73], [10.39, 2.118, 9.942], [8.863, 2.115, 5.244], [0.659, 7.087, 8.963], [7.388, 4.238, 6.718], [6.766, 1.916, 1.831], [8.825, 7.826, 9.802], [9.963, 5.701, 6.512], [0.502, 4.338, 2.675], [7.857, 8.162, 6.173], [2.177, 3.521, 0.938], [4.688, 1.046, 2.937], [8.697, 3.555, 1.435], [2.207, 9.29, 3.328], [1.672, 6.817, 2.281]], "Ti": [[4.753, 6.786, 10.064], [2.822, 8.351, 1.653]]}}, "run_times": ["melt and quench on the learned potential PET-MAD-S 1.6 (with VASP's single points, to correct its pressure), 6 runs (96 to 104 atoms): 3,521 to 10,667 s each on 4 vCPUs (AMD EPYC, Intel Xeon).", "r²SCAN+rVV10 relaxation in VASP, 6 runs (96 to 104 atoms): 242 to 838 s each on 16 vCPUs (AMD EPYC, Intel Xeon).", "r²SCAN response to a field in VASP, 4 runs (96 to 104 atoms): 726 to 2,524 s each on 16 vCPUs (AMD EPYC, Intel Xeon).", "r²SCAN+rVV10 force constants in VASP, 4 runs (96 to 104 atoms): 687 to 1,705 s each on 16 vCPUs (AMD EPYC).", "r²SCAN+rVV10 elastic constants in VASP, 6 runs (96 to 104 atoms): 834 to 2,038 s each on 16 vCPUs (AMD EPYC, Intel Xeon).", "HSE06 levels in VASP, 4 runs (96 to 104 atoms): 218 to 270 s each on 16 vCPUs (AMD EPYC).", "r²SCAN optical spectrum in VASP, 4 runs (96 to 104 atoms): 570 to 811 s each on 16 vCPUs (AMD EPYC, Intel Xeon)."]}